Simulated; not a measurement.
{"formula": "Ag2SiSe3", "space_group": "P2_1/c", "property": "point defect", "of": {"defect": "Al on Si's site"}, "method": {"name": "r²SCAN supercell at one k-point, searched from several starting structures in PBEsol, corrected for its size, and set against HSE06's band edges", "program": "VASP 6.6.1, with our DFT code for the band edges and the permittivity, and pydefect 0.10.1 for the correction", "known_error": "Twenty-four acceptors' levels were 0.26 eV from measured ones on average, and mostly too deep; formation energies were 0.5 eV off for Schottky and Frenkel pairs, nearly all in halides, and a like calculation of neutral oxygen vacancies was 0.8 eV off."}, "notes": ["Charges from +1 to −1 were calculated, in a supercell of 48 atoms whose images lie 9.8 Å apart. There, at one mean-value k-point, away from Γ, VASP relaxed eight defect structures with PBEsol, and then, with r²SCAN, the best at each charge that the defect held. A relaxation stops, often at its first step in the second functional, once it is predicted to gain under 4 meV more in the first or 8 meV in the second, and that gain is counted. One that runs out of steps may have up to 50 meV left. The size correction (after Kumagai and Oba) uses a static permittivity of 10.3 to 12.2 by axis.", "Only the nearest neighbours are listed, so longer bonds may be left out.", "The remaining notes are on the crystal's structure and ground state.", "r²SCAN puts Cu's and Ag's filled d levels too high, so such a compound's gap is typically 0.6 to 1.1 eV too narrow, and can close."], "structure": {"cell": {"a": 6.865, "b": 6.967, "c": 13.838, "beta": 117.86}, "sites": [["Ag", "4e", 0.013, 0.1344, 0.3654], ["Ag", "4e", 0.266, 0.5412, 0.7605], ["Si", "4e", 0.341, 0.6551, 0.4993], ["Se", "4e", 0.0387, 0.7473, 0.8476], ["Se", "4e", 0.3448, 0.1772, 0.0239], ["Se", "4e", 0.3874, 0.6964, 0.1523]], "relaxed_in": "r²SCAN", "starting_structure": "a guess, made by putting other elements into another crystal's structure, and relaxing or resizing it with learned potentials"}, "values": {"host_band_gap_eV": 1.68, "stable_charges": [0, -1], "transition_levels": [{"charges": "0/-1", "above_valence_band_eV": 0.13, "below_conduction_band_eV": 1.55, "kind": "shallow acceptor"}], "formation_energy_with_fermi_level_at_valence_band_top_eV": {"0": 0.84, "-1": 0.97}, "formation_energy_with_fermi_level_in_mid_gap_eV": 0.13, "growth_for_these_energies": {"favours_the_defect": "most", "chemical_potentials_from_elements_at_0_K_eV": {"Al": -2.69, "Si": -1.58}, "in_equilibrium_with": ["the phases into which the crystal would decompose, in its place", "elemental Se", "solid Ag₈SiSe₆ from Alexandria", "solid SiSe₂ (structure by analogy)", "solid AgAlSe₂ from the Materials Project"]}}, "ground_state": {"method": "r²SCAN", "program": "our DFT code", "energy_above_hull_meV_per_atom": 18, "magnetic_order": "none"}, "notes_on_the_results": {"notes": ["Aligned by the mean electrostatic potential, HSE06's valence-band top lies 0.39 eV below r²SCAN's, and its conduction-band bottom 0.18 eV above r²SCAN's, whose gap is 1.11 eV with the supercell's settings. Unless it is said below, a deep level stays put while those edges move, so its depth changes by that edge's shift.", "The level (0/−1) is shallow: no deeper state of its hole was found by a search that began in PBEsol, and a hydrogen-like model with a calculated band mass of 1.2 free-electron masses binds it by roughly 0.13 eV.", "At a charge of −1, it has 4 Se at 2.32 to 2.44 Å, where Si had 4 Se at 2.24 to 2.34 Å.", "These energies put the crystal 18 meV per atom above its competing phases of other formulas, which is within the functional's error, so it is taken as level with them, which narrows the chemical potentials' range or fixes them.", "With the Fermi level less than 0.71 eV below the conduction-band bottom its energy is below zero, so it would form until it had pushed the Fermi level back.", "The remaining notes are on the crystal's structure and ground state.", "An estimate puts this formula's other structure higher. It rests on a stored DFT result in our DFT code's r²SCAN+rVV10, shifted by a fit to the scale of our DFT code's r²SCAN. Only the shift depends on a structure that a learned potential relaxed."]}, "run_times": {"this_property": ["Our DFT code, r²SCAN single point (24 atoms, 18 k-points): 22 s on 4 vCPUs (AMD EPYC).", "Our DFT code, HSE06 single point with band energies (24 atoms, 36 k-points, bands at 3 k-points): 8.3 min on 32 vCPUs (AMD EPYC).", "Our DFT code, r²SCAN single point with band energies (24 atoms, 36 k-points, bands at 4 k-points): 13 s on 16 vCPUs (AMD EPYC).", "Our DFT code, r²SCAN DFPT Γ-point phonons, permittivity and Born charges with their ground state (24 atoms, 48 k-points, further k-points of its own for the field's response): 8.9 min on 16 vCPUs (AMD EPYC).", "pydefect, finite-size charge corrections, 8 runs: 2 to 3 s each on 4 vCPUs, summing to 18 s.", "Its runs, timed or not, include those on the perfect crystal, and any on an element, but not those behind its hull of competing phases."]}}